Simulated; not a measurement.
{"formula": "Cs2AgNbO4", "space_group": "I-4", "property": "band gap", "method": {"name": "HSE06, without phonons or spin–orbit coupling, but for the values that name the coupling", "program": "dft", "known_error": "In our tests on 25 oxides of early transition metals to which it gave 2 to 4 eV, HSE06 missed the measured gap, mostly an edge of absorption, by 0.4 eV on average, and was usually too wide."}, "notes": ["HSE06's band edges were sought on its k-mesh, at points where the ground state's bands lie at or near their edges, and where its own levels pointed to a narrower gap. So a place that symmetry doesn't fix is usually taken from those bands, and is only rough.", "Coordinates of k are in the reciprocal axes of the conventional cell."], "values": {"band_gap_eV": 4.0, "gap_type": "indirect", "valence_top_at": "near k = (0.83, 0.17, 0)", "conduction_bottom_at": "Γ", "least_direct_gap_eV": 4.72, "least_direct_gap_at": "zone-boundary point k = (0, 0, 1)", "band_gap_with_spin_orbit_eV": 3.94}, "structure": {"cell": {"a": 6.564, "c": 7.946}, "sites": [["Cs", "2a", 0, 0, 0], ["Cs", "2c", 0, 0.5, 0.25], ["Ag", "2b", 0, 0, 0.5], ["Nb", "2d", 0, 0.5, 0.75], ["O", "8g", 0.1222, 0.302, 0.6172]], "relaxed_in": "r²SCAN", "starting_structure": "a calculated one from the Alexandria database"}, "ground_state": {"method": "r²SCAN", "program": "dft", "energy_above_hull_meV_per_atom": 58, "band_gap_eV": 2.96, "magnetic_order": "none"}, "notes_on_the_results": {"notes": ["The gap with spin–orbit coupling is HSE06's, less the 0.06 eV that the coupling takes from the gap in r²SCAN on this structure."]}, "run_times": {"this_property": ["HSE06 single point with band energies (8 atoms, 4×4×4 k-mesh, bands at 2 k-points): 27 s on 16 vCPUs (Intel Xeon).", "r²SCAN+SOC single point with band energies (8 atoms, 4×4×4 k-mesh, with a search for the band edges over many further k-points): 16 s on 16 vCPUs (Intel Xeon).", "Together these used 11 vCPU-minutes.", "Of these, the runs added for a study of the band edges with spin–orbit coupling (methods run: r²SCAN+SOC) used 4.3 vCPU-minutes.", "A calculation may also rest on runs that weren't added for it."]}}